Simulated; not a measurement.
{"title": "Dissociative adsorption, on bare Ta(110): O₂ dissociates at its O–O bond", "sort": "dissociative adsorption", "process": "Steps of this sort occur in chemical vapour and atomic layer deposition. These molecules and this surface are one of many combinations that were calculated for comparison, and need not be a working process.", "equation": "O₂ → O* + O*", "notation": "A star marks what is bound to the surface.", "surface": "bare Ta(110)", "molecules": ["O₂, oxygen"], "series": [{"series": "on several surfaces: O₂ dissociates at its O–O bond", "what_changes": "the surface", "here": "bare Ta(110)"}], "method": {"slab": "The slab was cut from the bulk crystal, with 4 atomic layers. The lowest 2 are held at the bulk's places. The cell has r²SCAN+rVV10's own lattice constants. For this record DFT relaxed all but the 32 held atoms of the slab's 64 (Ta₆₄), in a periodic cell of 11.41 by 11.41 Å at 109° (1.23 nm²) that is 25 Å high.", "dft": "Plane-wave PAW DFT in our DFT code, with a cutoff of 540 eV (around which the plane waves fade out), a 3×3 mesh of k-points shifted from Γ by 0.5 and 0.5 of a step, Gaussian smearing of 0.2 eV and a dipole correction. Each gas is one molecule in a box, at the same cutoff. Structures were converged on r²SCAN+rVV10's own forces, to 0.03 eV/Å unless a doubt says otherwise, by our optimiser, in which a learned potential only chooses the next point. Each energy is then a single point with a search for lower electronic states, magnetic ones included. The values in rev-vdW-DF2 and RPBE are such single points on r²SCAN+rVV10's structures, and not those methods' own minima or saddles. RPBE has no dispersion term, so can put a state that dispersion binds, as it does a large adsorbed molecule, far too high.", "search": "Paths were searched with the potential PET-MAD (PET-MAD-S 1.6, learned from r²SCAN without spin), with D3(BJ) added. From 3 choices of reacting atoms it relaxed 160 poses with the bonds half made, tried to climb from 32 of them to saddles, and drove the bonds from 20 other starts, and found 20 paths, repeats included. The choices were of these sorts: over one Ta atom; with the molecule's O brought to a Ta atom bonded to ten Ta, and its O to a Ta atom bonded to ten Ta. A second learned potential made 140 further searches for saddles and relaxed 200 poses of the adsorbed gas. One of the lowest paths was then tried in DFT. A lower path, or another reaction altogether, may exist. Any barrier between the gas and the path's start wasn't searched for in DFT.", "zero_point_terms": "They are harmonic, from the vibrations of 4 atoms at and around the reacting bonds, with all the others held. Each is for r²SCAN+rVV10's own states, and needn't suit a method whose value is between others."}, "known_errors": ["This sort of step missed our check against measurements. Against 10 barriers from the gas to the dissociation of H₂, CH₄ and NH₃ on elemental metals, derived from experiments, r²SCAN+rVV10 was off by 0.34 eV on average (55% of their mean size), and too low in 9. Of 24 differences over 0.3 eV between those cases, r²SCAN+rVV10 had the right sign in 24, and was off by 0.26 eV (35%) on average. Most of the references are for a rigid face, where ours relaxes. That of H₂ on Ru is on the way in from the gas, where ours is a later saddle. No precursor was checked.", "In 97 random steps of this kind, searched with one potential, a second search with twice the tries found a path more than 0.1 eV lower, or one with no barrier, in 16, where barriers averaged 0.9 eV. Three slower ones hadn't ended, and neither search can find a mechanism that wasn't among its routes.", "On our structures, mostly of non-metals, VASP's single points repeated 133 of r²SCAN+rVV10's barriers to 0.008 eV on average (1% of their mean size), and 159 reaction energies to 0.012 eV (1%). A finer k-mesh moved such values by under 0.01 eV on average (under 1%), and by 0.17 eV at most.", "Energies are electronic ones, extrapolated to no smearing, with no zero-point, thermal or entropy terms and no spin–orbit coupling. They hold for this slab and coverage, and the slab's size wasn't varied for this case."], "reacting_bonds": {"site_and_mechanism": "with the molecule's O brought to a Ta atom bonded to ten Ta, and its O to a Ta atom bonded to ten Ta", "bonds_to_break": ["O65–O66"], "pairs_that_the_search_drew_together": ["O65–Ta50", "O66–Ta62"]}, "outcome": "No barrier was found along this path. DFT followed it downhill to the reacted state. It starts 0.10 eV below the reactants apart, with the gas's nearest atom 3.9 Å from one of the surface's.", "values": [{"quantity": "barrier from the path's start to its end", "definition": "No saddle was found, in r²SCAN+rVV10. The other methods didn't test that.", "eV": {"r²SCAN+rVV10": 0.0}}, {"quantity": "reaction energy", "definition": "The energy of the path's end less that of the reactants apart. It's negative where the step releases energy. The product is the minimum in which this path ends, and may not be the lowest.", "eV": {"r²SCAN+rVV10": -10.84, "rev-vdW-DF2": -10.13, "RPBE": -9.21}, "agreement": "The slab's 2 methods with dispersion agree on the sign, and span 0.71 eV, or 7% of r²SCAN+rVV10's value. RPBE, without dispersion, has the same sign as r²SCAN+rVV10.", "zero_point_term_to_add_eV": {"r²SCAN+rVV10": 0.06}}], "notes": ["A separate search over sites and conformers found no product of this equation alone that lies more than 0.05 eV below this path's."], "states": {"about": "All of these are r²SCAN+rVV10's, unless a key names another method. An atom's number is its place in the cell, and a bonded neighbour is any atom within about 1.3 times the sum of the covalent radii, which at a saddle can be a mere contact. Energies count from the surface before the step, with any arriving gas far away. Stiff vibrations are the harmonic ones above 1300 cm⁻¹, of the atoms around the reacting bonds alone. Atoms' moments are Hirshfeld's. Where a molecule has no bound empty level, its LUMO is a state of its box. A d band's centre is taken from 10 eV below the Fermi level to 5 eV above. The dipole is the whole cell's, and is positive where its positive end is on top.", "in_order": [{"state": "the surface before the step", "is": "a minimum", "bonded_neighbours_Å": {"Ta50": "10 Ta at 2.78 to 3.30", "Ta62": "10 Ta at 2.78 to 3.29"}, "bader_charges_e": {"Ta50": -0.13, "Ta62": -0.13}, "work_function_eV": 4.98, "d_band_centres_from_the_fermi_level_eV": {"Ta50": 0.65, "Ta62": 0.65}, "dipole_e_Å": 0.04}, {"state": "the arriving gas", "is": "a molecule of O₂", "lengths_Å": {"O65–O66": 1.21}, "stiff_vibrations_per_cm": [1627], "bonded_neighbours_Å": {"O65": "O66 1.21", "O66": "O65 1.21"}, "bader_charges_e": {"O65": 0.0, "O66": 0.0}, "moments_muB": {"molecule": 2.0, "O65": 1.0, "O66": 1.0}, "homo_lumo_gap_eV": {"r²SCAN+rVV10": 3.44}}, {"state": "the path's start", "is": "no minimum, but the point from which DFT's free relaxation began, as the potential's search placed it", "energy_eV": -0.1, "lengths_Å": {"O65–O66": 1.21, "O65–Ta50": 4.0, "O66–Ta62": 3.86}}, {"state": "the path's end", "is": "a minimum", "energy_eV": -10.84, "lengths_Å": {"O65–O66": 2.95, "O65–Ta50": 2.07, "O66–Ta62": 2.07}, "bonded_neighbours_Å": {"Ta50": "O66 2.02, O65 2.07, 10 Ta at 2.84 to 3.48", "Ta62": "O66 2.07, 10 Ta at 2.73 to 3.51", "O65": "Ta49 2.03, Ta54 2.04, Ta50 2.07", "O66": "Ta50 2.02, Ta61 2.02, Ta62 2.07"}, "bader_charges_e": {"Ta50": 0.81, "Ta62": 0.28, "O65": -1.27, "O66": -1.26, "sum over the atoms from the gas": -2.53}, "work_function_eV": 4.82, "dipole_e_Å": 0.13, "other_bonds_since_the_reactants": "Ta49–O65, Ta50–O66, Ta54–O65 and Ta61–O66 formed"}]}, "structures": {"about": "Positions in Å of the reacting groups and the atoms that hold them, with the vacuum along +z. The slab is periodic in its plane, so two bonded atoms may be printed a cell apart. The minima and saddles are r²SCAN+rVV10's.", "the path's start": "Ta49 3.80 5.38 12.88; Ta50 2.86 8.07 12.88; Ta54 5.71 8.07 12.89; Ta61 0.95 5.38 12.88; Ta62 0.00 8.07 12.89; O65 2.32 7.88 16.84; O66 1.15 7.75 16.56", "the path's end": "Ta49 3.87 5.41 12.93; Ta50 2.63 8.15 13.01; Ta54 5.60 8.05 12.96; Ta61 0.92 5.48 12.95; Ta62 -0.28 8.21 12.98; O65 4.12 7.11 14.01; O66 1.17 7.18 14.02"}, "run_times": ["search for the step's paths with the learned potential PET-MAD and D3(BJ) (66 atoms): 458 s on 16 vCPUs (Intel Xeon).", "first guesses at the step's saddles with the learned potential PET-MAD and D3(BJ) (66 atoms): 164 s on 16 vCPUs (Intel Xeon).", "searches for saddles and their ends with a learned potential, and not DFT, 3 runs (66 atoms): 10 to 372 s each on one shared H100.", "turning groups about their bonds, with no energies: 3 s on 4 vCPUs (AMD EPYC).", "relaxations with a learned potential, and not DFT, 2 runs (66 atoms): 16 to 21 s each on one shared H100.", "checks of the proposed structures with the learned potential PET-MAD and D3(BJ), 2 runs (66 atoms): 13 to 85 s each on 8 vCPUs (AMD EPYC, Intel Xeon).", "r²SCAN+rVV10 relaxation in our DFT code, with the learned potential PET-MAD choosing the steps (64 atoms): 301 s on 16 vCPUs (AMD EPYC).", "r²SCAN+rVV10 single point in our DFT code, with a search for lower electronic states (64 atoms): 1,685 s on 16 vCPUs (AMD EPYC).", "r²SCAN+rVV10 relaxation of a molecule in our DFT code, with the learned potential PET-MAD choosing the steps (2 atoms): 52 s on 8 vCPUs (AMD EPYC).", "r²SCAN+rVV10 single point of a molecule in our DFT code, with a search for lower electronic states (2 atoms): 26 s on 8 vCPUs (AMD EPYC).", "r²SCAN+rVV10 search for saddles and their ends in our DFT code, with the learned potential PET-MAD choosing the steps (66 atoms): 3,976 s on 32 vCPUs (AMD EPYC).", "r²SCAN+rVV10 single point in our DFT code, with a search for lower electronic states, 6 runs (66 atoms): 542 to 1,274 s each on 32 vCPUs (AMD EPYC, Intel Xeon).", "search for the lowest product with the learned potential PET-MAD and D3(BJ) (66 atoms): 118 s on 16 vCPUs (AMD EPYC).", "r²SCAN+rVV10 relaxation in our DFT code, with the learned potential PET-MAD choosing the steps, 4 runs (66 atoms): 826 to 2,401 s each on 32 vCPUs (AMD EPYC, Intel Xeon).", "rev-vdW-DF2 single point of a molecule in our DFT code, with a search for lower electronic states (2 atoms): 38 s on 8 vCPUs (AMD EPYC).", "RPBE single point of a molecule in our DFT code, with a search for lower electronic states (2 atoms): 21 s on 8 vCPUs (AMD EPYC).", "rev-vdW-DF2 single point in our DFT code, with a search for lower electronic states, 2 runs (64 to 66 atoms): 1,122 to 2,141 s each on 16 vCPUs (Intel Xeon).", "RPBE single point in our DFT code, with a search for lower electronic states, 2 runs (64 to 66 atoms): 662 to 869 s each on 16 vCPUs (AMD EPYC, Intel Xeon).", "r²SCAN+rVV10 force constants by finite differences in our DFT code, 2 runs (64 to 66 atoms): 612 to 1,779 s each on 16 vCPUs (AMD EPYC).", "r²SCAN+rVV10 force constants by finite differences in our DFT code (2 atoms): 197 s on 8 vCPUs (Intel Xeon)."]}